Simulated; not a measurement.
{"formula": "SnSbAsSe", "space_group": "R3m", "property": "piezoelectric response", "method": {"name": "r²SCAN+rVV10, from the Berry phases and stresses of strained cells, the Born charges and the vibrations at Γ, at 0 K, with the response to a field in r²SCAN", "program": "dft", "known_error": "In our tests of r²SCAN on three crystals like wurtzite, d₃₃ was 2 to 20% from the measured one, and a soft crystal's coefficients, or those whose electrons' and atoms' parts largely cancel, can be much further off."}, "notes": ["The values leave out spin–orbit coupling.", "The remaining notes are on the crystal's structure and ground state.", "Without spin–orbit coupling, a narrow gap in r²SCAN+rVV10 of a compound of Sb, Te, Hg or Tl can be too wide as well as too narrow."], "structure": {"cell": {"a": 3.832, "c": 33.414}, "sites": [["Sn", "3a", 0, 0, 0], ["Sb", "3a", 0, 0, 0.4992], ["As", "3a", 0, 0, 0.1212], ["Se", "3a", 0, 0, 0.6198]], "relaxed_in": "r²SCAN+rVV10", "starting_structure": "a calculated one from the Alexandria database"}, "values": {"largest_longitudinal_e_C_per_m2": null, "largest_longitudinal_d_pC_per_N": null, "largest_shear_d_pC_per_N": null, "size_of_hydrostatic_d_pC_per_N": null, "largest_longitudinal_g_mV_m_per_N": null, "largest_thickness_coupling_k2_percent": null, "largest_shear_thickness_coupling_k2_percent": null, "largest_clamped_film_e31f_C_per_m2": null, "largest_harvesting_figure_GPa": null, "e_C_per_m2": null, "d_pC_per_N": null}, "ground_state": {"method": "r²SCAN+rVV10", "program": "dft", "energy_above_hull_meV_per_atom": 124, "magnetic_order": "none"}, "notes_on_the_results": {"notes": ["No reliable coefficients were found. The lowest vibration at Γ has a frequency of 17i cm⁻¹, which is within its error of zero, so the calculation can't tell whether the crystal would distort. That vibration's kinetic energy is 31% Sb, 30% Sn, 20% Se and 19% As."]}, "run_times": {"this_property": ["r²SCAN+rVV10 finite-difference Γ-point phonons with their ground state (4 atoms, 98 k-points): 97 s on 16 vCPUs (Intel Xeon).", "r²SCAN DFPT permittivity and Born charges with their ground state (4 atoms, 98 k-points, 768-point k-mesh for the field's response in a reduced basis, 3,360-point k-mesh for the sum of the electric susceptibility): 14 min on 4 vCPUs (Intel Xeon).", "Together these used 83 vCPU-minutes."]}}